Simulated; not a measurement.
{"formula": "Pt2Si", "space_group": "I4/mmm", "property": "dilute substitutional solute", "of": {"solute": "Se"}, "method": {"name": "r²SCAN supercell, relaxed in a fixed cell and corrected for its strain", "program": "our DFT code", "known_error": "In pure non-magnetic metals, plain r²SCAN missed 22 measured heats of solution by 0.13 eV on average and up to 0.5, 32 changes of volume by 0.6 Å³ and up to 3.8, with transition metals' the worst, and 18 bindings with a vacancy by 0.07 eV and up to 0.2, and all three heats at saturation were 0.3 to 0.7 eV too high; no compound was checked."}, "notes": ["One atom of Se took the place of one of Si or Pt in a supercell of 48 atoms that repeats every 9.9 Å, and the atoms were relaxed in the fixed cell. Each of two unlike sites was calculated.", "No site between the atoms was calculated. Each relaxation kept its starting symmetry, so a lower form with less would have been missed. Zero-point motion and the entropy of vibrations are left out.", "The values leave out spin–orbit coupling."], "values": {"replaces": "Si", "heat_of_solution_from_its_element_eV": 1.64, "chemical_potential_of_the_replaced_atom_for_that_heat_from_its_element_eV": -1.88, "heat_of_solution_at_saturation_eV": 2.22, "change_of_volume_Å3_per_solute_atom": 8.2}, "structure": {"cell": {"a": 3.945, "c": 5.952}, "sites": [["Pt", "4d", 0, 0.5, 0.25], ["Si", "2a", 0, 0, 0]], "relaxed_in": "r²SCAN", "starting_structure": "a measured one from the Crystallography Open Database"}, "ground_state": {"method": "r²SCAN", "program": "our DFT code", "energy_above_hull_meV_per_atom": 0, "magnetic_order": "none"}, "repeats": [{"of": "a solute", "report": ["Se as a solute, by VASP in r²SCAN, with the atoms where our DFT code left them, and our DFT code's values in brackets: its heat of solution is 1.62 eV (1.64), its heat at saturation is 2.20 eV (2.22) and it changes the volume by 8.1 Å³ (8.2).", "Only the sites that gave those values were repeated. The repeat keeps the first calculation's atoms and supercell, so it doesn't show whether a lower form was missed, or test the supercell's size. It takes the first calculation's corrections for finer k-points and for the cell's swelling, its bulk modulus, and its chemical potentials as counted from the elements."], "run_times": {"this_calculation": ["Our DFT code, r²SCAN single point (3 atoms, 432 k-points): 3 s on 4 vCPUs (Intel Xeon 6975P-C)."]}}], "notes_on_the_results": {"notes": ["Its heat of solution on Si is 1.64 eV, counted from trigonal Se (space group P3_121). That is for the growth of the host that favours the solute most, with a chemical potential, counted from the element at 0 K, of −1.88 eV for Si, in equilibrium with solid Pt₅Si₂ from our own calculations. It would be 2.58 eV on Pt, in the growth that favours each. So those differences aren't site preferences. In a growth in which the host is poorest in Si, the Se prefers the site of Si to that of Pt by 1.64 eV. In a growth in which the host is poorest in Pt, the Se prefers the site of Pt to that of Si by 0.48 eV. At saturation the heat on Si is 2.22 eV, with chemical potentials, counted from the elements at 0 K, of −0.58 eV for Se and −1.88 eV for Si, in equilibrium with solid Pt₅Si₂ from our own calculations and solid PtSe₂ from the Materials Project. That heat depends on how stable solid Pt₅Si₂ really is, for which only a predicted structure was used. The higher that is, the less dissolves.", "Relaxing moves the nearest atoms: 8 Pt by 0.13 Å outwards on average. By the cell's stress and the host's bulk modulus, each atom of Se would swell the crystal by 8.2 Å³, or 53% of a mean atom's volume. For the fixed cell's strain, 0.04 eV has been taken off its energy there. No moment was put on the solute."]}, "run_times": {"this_property": ["Our DFT code, r²SCAN single point, 7 runs: from 9 s (3 atoms, 3,072 k-points) to 97 s (48 atoms, 192 k-points) on 16 vCPUs (AMD EPYC), summing to 4.2 min.", "Our DFT code, r²SCAN relaxation in a fixed cell, 4 runs (48 atoms, 3×3×3 k-mesh): from 21 s (4 steps) to 42 s (5 steps) on 16 vCPUs (AMD EPYC), summing to 1.9 min.", "Its runs, timed or not, include those on the perfect crystal, but not any shared ones behind its elements' energies and its competing phases."]}}